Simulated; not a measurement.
{"formula": "CuSiO3·H2O", "space_group": "R-3", "property": "altermagnetism and spin splitting", "method": {"name": "r²SCAN+U (U = 3 eV on Cu)", "program": "dft", "known_error": "Its classing of a given order agreed with a second analysis for all 137 antiferromagnets in our tests, so it is as sure as the calculated order and structure."}, "notes": ["The remaining notes are on the crystal's structure and ground state.", "In our tests on ten oxides and oxychlorides of divalent Cu, the gap in r²SCAN with a U missed measured ones by 0.4 eV on average, and was from 1.0 too narrow to 0.4 too wide.", "r²SCAN+U can choose the wrong magnetic order, or give one to a crystal that really has none."], "structure": {"cell": {"a": 14.592, "c": 7.744}, "sites": [["Cu", "18f", 0.0009, 0.4055, 0.4337], ["H", "18f", 0.0281, 0.153, 0.9538], ["H", "18f", 0.0621, 0.8846, 0.1907], ["Si", "18f", 0.0408, 0.8243, 0.5417], ["O", "18f", 0.0189, 0.7195, 0.4367], ["O", "18f", 0.0441, 0.8611, 0.0713], ["O", "18f", 0.0674, 0.5593, 0.3829], ["O", "18f", 0.072, 0.1803, 0.4158]], "relaxed_in": "r²SCAN+U (U = 3 eV on Cu)", "starting_structure": "a measured one from the Crystallography Open Database"}, "values": {"is_altermagnet": false, "largest_spin_moment_within_a_sphere_μB": 0.74}, "ground_state": {"method": "r²SCAN+U", "program": "dft", "energy_above_hull_meV_per_atom": 7, "magnetic_order": "antiferromagnetic"}, "notes_on_the_results": {"notes": ["In the calculated order, spins are parallel out to 2.96 Å, and opposed in all of the Cu–Cu pairs at 3.15 Å. The real crystal's pattern can be another.", "It isn't an altermagnet, since a translation takes one spin's atoms to the other's, which makes the two spins' bands the same at every k-point. None of the orders that were searched is one."]}}